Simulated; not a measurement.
{"material": "amorphous SiO₂/largely crystalline HfO₂ with an oxide layer of 75% Dy and 25% Al", "family": "dipole layers between amorphous silica and largely crystalline hafnia", "design": {"dopant": "Dy", "codopant": "Al", "share": 25}, "added_cations_1e14_per_cm2": {"Al": 1.81, "Dy": 5.44}, "method": "Learned potentials made this structure. NEP89 quenched the two films, and PET-MAD relaxed them, and then, with every mass set to 25 u, melted the middle of the stack at 5000 K, held it at 3200 K for 4.5 ps, cooled it to 1400 K in 9 ps and then to 100 K, and relaxed it. r²SCAN in our DFT code at 500 eV (PAW, Γ point, dipole correction) then relaxed it for up to 12 steps, towards 0.12 eV/Å. Atoms tagged 0 stayed where the potentials put them, and those tagged 2 moved as one body. The undoped stacks' and crystalline oxides' values were calculated beforehand in our DFT code, with the same PAW files. A threshold shift is the vacuum step of a blank, which is the same stack with a layer of HfO₂, less this stack's. The learned potential is poor for open 4f shells, so it melted Y in place of Dy, and only the DFT relaxation tells the two apart. There Dy is trivalent, with its 4f electrons held in the core, so their levels are left out of the gap.", "check_against_measurements": "This method missed its check: for six elements, differences between mean shifts were 0.32 V off, where 0.25 was allowed and predicting no change gives 0.44. That supports a large change's direction, and not its size. The other quantities are unchecked. Measured with Al alone, in other stacks: +40 mV for each 10¹⁴/cm² (Suarez-Segovia et al., IEEE Electron Device Letters), and +0.12 V for 0.56 nm of its oxide (Zheng et al., IEEE Transactions on Electron Devices, 2022). Measured with Dy alone, in other stacks: about −0.25 V from a 1 nm cap, of which an unknown share reached the interface (Van Elshocht et al., Journal of Vacuum Science and Technology B 27, 209, 2009).", "limits": "There is no silicon channel, gate metal or fixed charge, and the layer was put at the interface by hand. The potentials have no explicit long-range electrostatics. PET-MAD's energies favour large dipoles more than r²SCAN's do, so it probably exaggerates differences between layers. The slab's free faces can set its gap. The melt's height is fixed by an assumed volume for each oxide, which the added thickness mostly repeats.", "note": "This is one small glass. Its step scatters from glass to glass by 0.6 to 1.2 V, depending on the layer, so only the mean of many is a prediction. A state's shares are as our DFT code divides it among the atoms, and another division would give other shares.", "caution": "Some of these results are doubtful; see the notes after them.", "zero_of_the_shifts": "The blank only adds HfO₂ to HfO₂, which should shift nothing, yet its vacuum step lies 0.26 ± 0.05 V from that of the stack with no layer, for an unknown cause. So the zero of these shifts is unsure by about that much, and those from the blank were mostly more negative than the measured ones.", "threshold_shift_of_all_cells_V": {"mean": -0.287, "standard_error": 0.082, "cells": 128, "mean_from_the_stack_with_no_layer": -0.023}, "r2SCAN": {"vacuum_step_hafnia_less_silica_eV": -1.894, "slab_gap_eV": 4.096, "highest_filled_state_shares": {"Si": 0.02, "O": 0.96, "Hf": 0.01, "Dy": 0.01, "Al": 0.01}, "lowest_empty_state_shares": {"Si": 0.0, "O": 0.39, "Hf": 0.6, "Dy": 0.0, "Al": 0.0}, "threshold_shift_V": 0.062, "largest_force_left_eV_per_angstrom": 0.886, "dopants": {"Al": {"effective_coordination_number": 4.32, "oxygen_bond_angstrom": 1.822, "share_of_its_oxygens_on_Si": 0.56, "share_of_its_oxygens_on_Hf": 0.56}, "Dy": {"effective_coordination_number": 5.66, "oxygen_bond_angstrom": 2.266, "share_of_its_oxygens_on_Si": 0.56, "share_of_its_oxygens_on_Hf": 0.48}}, "Si_O_Si_bridges": 38, "oxygens_on_one_Si": 20, "O_O_bonds": 0}, "structure_from_the_learned_potentials": {"cell_angstrom": [10.5, 10.5, 29.0], "elements": "Si O O O O Si O Si O O O O O O O O Si O O O O Si Si O Si Si Si Si O O O O O O O O O Si O O O Si Si O O O Si O Si Si Si Si O O Si O O O O O O O Si Si O O Si Si O Si O O Hf O O O Hf O O Hf O Hf Hf Hf O O O Hf Hf Hf O O O O O O O O O O O Hf O Hf Hf O O O Hf Hf O Hf O Hf O O O O O Hf Hf O O O O O Hf O O O O Hf Hf O Hf O O O O O O O Hf Hf Dy O O Al O Dy O O Dy O O Dy O O Dy O O O Al Dy", "tags": "11111001100110100000000001110111011111111100100110011011011010110000000121211111112121121212121212212222112111111121222221222111221221112222122211111111111111111111", "positions_angstrom": [[2.573, 9.814, 10.94], [6.039, 4.031, 11.166], [8.002, 9.873, 12.949], [2.215, 8.256, 10.973], [3.996, 10.31, 10.345], [8.188, 0.898, 6.755], [1.486, 5.811, 5.106], [3.674, 1.188, 13.22], [0.038, 6.765, 11.638], [5.612, 6.841, 7.103], [10.018, 4.666, 8.365], [8.361, 3.467, 10.028], [10.351, 5.92, 17.556], [2.063, 1.444, 7.726], [8.714, 9.089, 10.342], [3.98, 1.221, 5.777], [5.26, 0.381, 6.348], [0.76, 6.857, 7.421], [5.217, 0.581, 7.949], [10.128, 4.132, 5.859], [8.543, 2.496, 7.082], [6.962, 6.324, 7.901], [1.515, 7.2, 6.015], [6.756, 0.891, 5.943], [4.861, 9.972, 9.057], [1.567, 6.72, 11.1], [9.453, 2.302, 10.396], [4.216, 7.848, 16.346], [9.312, 0.175, 5.781], [2.457, 2.683, 17.471], [8.171, 5.594, 11.656], [2.517, 5.992, 12.147], [3.102, 7.544, 6.229], [10.404, 10.038, 12.158], [4.818, 4.689, 13.491], [2.694, 0.102, 12.399], [6.26, 9.439, 9.663], [1.245, 8.224, 15.483], [1.512, 0.072, 10.011], [10.249, 1.662, 9.092], [6.769, 5.544, 9.314], [5.421, 3.519, 12.544], [1.259, 4.335, 5.819], [4.125, 8.691, 8.364], [1.554, 5.91, 9.671], [7.865, 5.227, 7.036], [2.407, 1.551, 6.096], [8.854, 7.377, 13.596], [9.375, 6.184, 12.629], [0.943, 5.465, 8.242], [9.067, 4.085, 7.114], [7.73, 9.155, 9.062], [8.516, 1.112, 11.07], [0.387, 9.993, 7.645], [8.916, 10.109, 11.585], [4.793, 0.619, 14.258], [1.448, 0.438, 5.4], [0.047, 2.721, 11.483], [4.326, 2.319, 12.258], [7.754, 7.709, 8.334], [8.173, 5.426, 15.861], [8.077, 10.421, 8.1], [7.398, 4.682, 10.551], [3.19, 3.971, 16.811], [0.643, 8.482, 5.463], [5.111, 9.277, 6.024], [0.287, 9.986, 6.022], [4.492, 8.036, 6.907], [2.027, 2.975, 5.362], [0.948, 0.635, 8.646], [1.867, 4.512, 7.323], [3.608, 4.851, 18.116], [8.411, 9.578, 22.355], [9.92, 4.989, 13.61], [4.531, 9.571, 23.842], [6.026, 6.281, 19.524], [9.552, 0.828, 19.806], [5.771, 2.616, 19.643], [1.304, 4.561, 19.315], [1.749, 6.203, 18.17], [1.013, 6.759, 14.866], [4.678, 7.786, 19.82], [0.577, 0.816, 23.452], [2.013, 9.466, 18.424], [7.296, 0.829, 22.072], [8.974, 6.065, 20.081], [1.186, 7.533, 19.499], [5.828, 0.824, 23.466], [10.15, 5.094, 15.591], [3.168, 6.062, 22.361], [3.323, 9.456, 20.206], [1.722, 9.564, 23.88], [8.742, 0.881, 17.892], [4.531, 6.066, 23.843], [3.517, 6.081, 20.258], [1.723, 6.061, 23.88], [0.447, 2.239, 19.47], [6.976, 6.078, 23.894], [1.726, 2.563, 23.879], [10.458, 3.182, 16.097], [4.581, 4.322, 21.878], [0.579, 7.815, 23.457], [4.577, 0.819, 21.88], [0.578, 4.314, 23.456], [10.1, 1.3, 16.323], [3.523, 0.311, 18.154], [4.534, 2.574, 23.835], [8.351, 8.13, 18.168], [7.164, 2.602, 18.053], [9.732, 8.012, 19.72], [4.615, 6.448, 15.678], [4.823, 0.702, 19.614], [1.305, 0.337, 16.848], [9.872, 4.155, 19.753], [9.824, 0.828, 21.869], [3.318, 2.522, 20.193], [9.828, 7.823, 21.873], [4.581, 7.814, 21.883], [9.781, 9.578, 23.827], [5.828, 4.324, 23.468], [8.414, 6.078, 22.361], [0.176, 9.255, 14.874], [7.299, 7.826, 22.076], [6.977, 2.575, 23.888], [6.974, 9.575, 23.885], [1.161, 8.128, 17.104], [4.938, 4.549, 19.641], [8.558, 9.602, 20.308], [2.05, 0.814, 22.064], [9.782, 6.072, 23.834], [8.509, 2.552, 20.266], [8.412, 2.578, 22.357], [3.167, 9.565, 22.363], [0.389, 9.88, 19.416], [7.107, 9.604, 17.459], [2.126, 4.983, 16.132], [9.826, 4.326, 21.872], [2.054, 7.813, 22.071], [7.298, 4.331, 22.077], [2.05, 4.314, 22.066], [2.964, 8.503, 15.392], [9.784, 2.574, 23.829], [5.83, 7.821, 23.47], [3.166, 2.566, 22.358], [3.036, 5.81, 14.122], [6.069, 0.828, 17.879], [3.549, 7.725, 17.918], [8.997, 8.99, 14.225], [5.868, 9.375, 19.413], [6.269, 4.35, 15.305], [6.616, 2.963, 13.502], [7.222, 2.436, 16.06], [7.174, 1.027, 14.289], [6.181, 4.368, 17.782], [9.48, 1.219, 14.479], [0.588, 1.364, 12.984], [2.477, 1.767, 14.196], [8.724, 3.921, 18.206], [7.835, 5.942, 17.963], [7.984, 9.701, 15.639], [5.49, 8.802, 16.576], [4.308, 3.289, 15.9], [2.006, 2.918, 19.15], [3.446, 1.112, 16.12]]}, "structure_after_r2SCAN": {"cell_angstrom": [10.5, 10.5, 29.0], "elements": "Si O O O O Si O Si O O O O O O O O Si O O O O Si Si O Si Si Si Si O O O O O O O O O Si O O O Si Si O O O Si O Si Si Si Si O O Si O O O O O O O Si Si O O Si Si O Si O O Hf O O O Hf O O Hf O Hf Hf Hf O O O Hf Hf Hf O O O O O O O O O O O Hf O Hf Hf O O O Hf Hf O Hf O Hf O O O O O Hf Hf O O O O O Hf O O O O Hf Hf O Hf O O O O O O O Hf Hf Dy O O Al O Dy O O Dy O O Dy O O Dy O O O Al Dy", "tags": "11111001100110100000000001110111011111111100100110011011011010110000000121211111112121121212121212212222112111111121222221222111221221112222122211111111111111111111", "positions_angstrom": [[2.54, 9.749, 10.888], [6.066, 3.939, 11.167], [7.784, 9.693, 12.823], [2.185, 8.204, 10.9], [3.936, 10.315, 10.303], [8.188, 0.898, 6.755], [1.486, 5.811, 5.106], [3.537, 1.101, 13.186], [0.083, 6.648, 11.622], [5.612, 6.841, 7.103], [10.018, 4.666, 8.365], [8.38, 3.41, 10.074], [10.292, 5.625, 17.386], [2.063, 1.444, 7.726], [8.731, 9.079, 10.278], [3.98, 1.221, 5.777], [5.26, 0.381, 6.348], [0.76, 6.857, 7.421], [5.217, 0.581, 7.949], [10.128, 4.132, 5.859], [8.543, 2.496, 7.082], [6.962, 6.324, 7.901], [1.515, 7.2, 6.015], [6.756, 0.891, 5.943], [4.861, 9.972, 9.057], [1.607, 6.648, 11.081], [9.553, 2.326, 10.386], [4.196, 7.794, 16.358], [9.312, 0.175, 5.781], [2.337, 2.404, 17.442], [8.205, 5.502, 11.747], [2.616, 5.918, 12.059], [3.102, 7.544, 6.229], [10.211, 9.699, 12.368], [4.856, 4.505, 13.505], [2.596, -0.008, 12.357], [6.261, 9.457, 9.677], [1.343, 8.214, 15.523], [1.413, 0.048, 10.058], [10.252, 1.678, 9.044], [6.841, 5.542, 9.344], [5.41, 3.359, 12.509], [1.259, 4.335, 5.819], [4.125, 8.691, 8.364], [1.592, 5.868, 9.647], [7.865, 5.227, 7.036], [2.407, 1.551, 6.096], [9.002, 7.345, 13.631], [9.456, 6.118, 12.678], [0.943, 5.465, 8.242], [9.067, 4.085, 7.114], [7.716, 9.153, 9.033], [8.81, 1.067, 11.211], [0.387, 9.993, 7.645], [8.822, 9.98, 11.595], [4.616, 0.467, 14.218], [1.448, 0.438, 5.4], [0.21, 2.782, 11.391], [4.228, 2.222, 12.231], [7.754, 7.709, 8.334], [8.113, 4.979, 15.811], [8.077, 10.421, 8.1], [7.426, 4.647, 10.592], [3.028, 3.67, 16.711], [0.643, 8.482, 5.463], [5.111, 9.277, 6.024], [0.287, 9.986, 6.022], [4.492, 8.036, 6.907], [2.027, 2.975, 5.362], [0.948, 0.635, 8.646], [1.867, 4.512, 7.323], [3.5, 4.62, 17.953], [8.35, 9.262, 22.324], [10.065, 4.916, 13.639], [4.47, 9.255, 23.811], [5.964, 5.971, 19.442], [9.574, 0.512, 19.772], [5.709, 2.362, 19.608], [1.207, 4.287, 19.198], [1.661, 5.943, 18.041], [1.311, 6.825, 14.765], [4.647, 7.483, 19.792], [0.516, 0.5, 23.421], [2.01, 9.223, 18.428], [7.235, 0.513, 22.041], [8.925, 5.75, 20.035], [1.116, 7.142, 19.464], [5.767, 0.508, 23.435], [10.081, 4.587, 15.606], [3.108, 5.746, 22.33], [3.27, 9.17, 20.187], [1.661, 9.248, 23.849], [8.766, 0.563, 17.875], [4.47, 5.75, 23.812], [3.476, 5.752, 20.22], [1.662, 5.745, 23.849], [0.436, 1.973, 19.623], [6.915, 5.762, 23.863], [1.665, 2.247, 23.848], [10.238, 2.626, 15.964], [4.52, 4.005, 21.847], [0.518, 7.498, 23.426], [4.516, 0.503, 21.849], [0.517, 3.998, 23.425], [9.915, 0.66, 16.115], [3.561, 0.052, 18.108], [4.473, 2.257, 23.804], [8.369, 7.81, 18.126], [7.134, 2.311, 18.066], [9.705, 7.7, 19.716], [4.311, 6.417, 15.557], [4.819, 0.39, 19.614], [1.19, 0.092, 17.007], [9.821, 3.833, 19.751], [9.763, 0.512, 21.838], [3.264, 2.279, 20.152], [9.767, 7.507, 21.842], [4.52, 7.498, 21.852], [9.72, 9.262, 23.796], [5.767, 4.008, 23.437], [8.353, 5.761, 22.33], [0.275, 9.327, 14.983], [7.238, 7.51, 22.044], [6.916, 2.259, 23.857], [6.913, 9.259, 23.854], [1.104, 7.9, 17.114], [4.833, 4.26, 19.534], [8.517, 9.311, 20.267], [1.989, 0.498, 22.033], [9.721, 5.756, 23.803], [8.449, 2.213, 20.217], [8.351, 2.262, 22.326], [3.106, 9.249, 22.332], [0.399, 9.529, 19.506], [7.233, 9.349, 17.474], [1.911, 4.585, 15.967], [9.765, 4.01, 21.841], [1.994, 7.497, 22.04], [7.238, 4.015, 22.046], [1.99, 3.998, 22.035], [2.997, 8.83, 15.68], [9.723, 2.258, 23.798], [5.769, 7.505, 23.439], [3.106, 2.25, 22.327], [2.943, 5.513, 14.04], [6.185, 0.48, 18.049], [3.546, 7.536, 17.917], [9.219, 9.06, 13.976], [5.83, 9.056, 19.517], [6.19, 3.966, 15.318], [6.564, 2.672, 13.441], [7.05, 2.054, 16.063], [6.976, 0.722, 14.25], [6.118, 4.061, 17.715], [9.311, 0.886, 14.199], [0.458, 1.261, 12.836], [2.288, 1.647, 14.117], [8.692, 3.644, 18.182], [7.802, 5.64, 17.895], [8.194, 9.668, 15.684], [5.621, 8.538, 16.59], [4.157, 2.999, 15.818], [1.936, 2.652, 19.124], [3.195, 0.796, 16.075]]}, "notes_on_the_results": {"known_limit": "Where our DFT code holds a lanthanide's 4f shell in the core, it uses pslibrary's PAW files with an added f projector. That projector was set by agreement with VASP, so a repeat in VASP isn't wholly independent. "}, "run_times": ["melt and quench of 2 cells with the learned potential PET-MAD, 64 runs (164 atoms): 2,226 to 5,604 s each on 4 vCPUs (AMD EPYC, Intel Xeon).", "r²SCAN relaxation in our DFT code, 128 runs (164 atoms): 126 to 999 s each on 16 vCPUs (AMD EPYC, Intel Xeon).", "HSE06 single point in our DFT code, 4 runs (164 atoms): 630 to 1,630 s each on 16 vCPUs (AMD EPYC, Intel Xeon)."]}